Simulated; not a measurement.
{"material": "AlN with Ca on 16.7% of the cation sites and Zr on 16.7% of the cation sites, as a (0001) film at +1% biaxial strain", "series": ["AlN with 8 X on cation sites and 8 Zr on cation sites, in a cell of 48 formula units, as a film at +1% strain: the element X changes", "AlN with 8 Ca on cation sites and 8 X on cation sites, in a cell of 48 formula units, as a film at +1% strain: the element X changes", "AlN with n Ca on cation sites and n Zr on cation sites, in a cell of 48 formula units, as a film at +1% strain: the number n changes", "AlN with 8 Ca on cation sites and 8 Zr on cation sites, in a cell of 48 formula units, as a film: the strain changes"], "method": "Plane-wave PAW DFT in our DFT code, with static nuclei, in a neutral periodic cell of 48 formula units, Al32Ca8Zr8N48. Structures were searched with the learned potential PET-MAD, which also proposed the steps, and relaxed on r²SCAN+rVV10's forces at the k-point (¼, ¼, ¼). Values in r²SCAN, PBEsol and LDA are each relaxed again in that functional, on its own lattice, and HSE06's are single points on the r²SCAN+rVV10 structures. Energies, gaps and charges are taken on four k-points that include Γ, after a search for lower electronic states, which also tries spin in the main method, and in the others if the gap is narrow. A gap is between the last filled and the first empty level there, a defect's included. The smooth cutoff is centred at 570 eV, or 510 eV in HSE06. The film is a bulk cell with no surfaces, whose plane is held at this strain from the same composition's stress-free wurtzite phase (positive is tensile). Its height is free. The cations are in one fixed quasi-random arrangement. Coordinations are Hoppe's effective ones, with their weighted bond lengths. The dopants' and vacancies' sites aren't searched again in the reversed state, so it can differ in energy. Uniform reversal is a climbing elastic band on which the columns of atoms along c are held in step. The atoms are otherwise free. A barrier is its top over the starting state. That top wasn't tested for a second unstable direction, so a lower way may lie beside it. The polarisation is half the charge that a reversal moves along c, by Berry phases. Those phases, and the images' and the reversed state's energies, are at (¼, ¼, ¼). The steepest slope is the field along c at which the band's own path would run downhill throughout. Nothing is relaxed in a field, so it only estimates the intrinsic coercive field. Real films switch by nuclei and moving walls, at lower fields. The free path holds no atoms, and its barrier depends on the cell's size. It was searched with PET-MAD, on which its way between the saddles rests. The other methods have only the saddle that is highest in the main one.", "known_errors": ["The checks against measurements give mean differences, for r²SCAN+rVV10 unless another method is named. Our marks were set beforehand. A value's is in brackets, and changes between compositions or stresses have to be within 50% of their size, with 80% going the right way.", "The polarisation, against the remanent one of AlScN, AlBN, AlYN, AlGdN, GaScN and ZnMgO films: 7% off on 15 values (mark 10%); the changes are 37% off; 6 of 6 go the right way. This met our marks.", "The steepest slope of a uniform reversal's energy against its polarisation, in stress-free cells, against alloy films' coercive fields: 4.0 times as large on 9 values (mark 50%). This missed our marks. In clamped AlScN it's 6 times. Films switch by nuclei and moving walls.", "That slope's relative changes, against those of coercive fields: the changes are 39% off; 12 of 14 go the right way. This met our marks.", "Barriers have no measured values. Other dopants weren't checked, nor the effects of vacancies.", "VASP's r²SCAN+rVV10 differs by 1% on 6 barriers (of 228 meV per formula unit on average).", "In undoped crystals, on 24 barriers (of 409 meV per formula unit on average), the differences from the RPA are 3% for r²SCAN+rVV10, 4% for r²SCAN, 8% for PBEsol, 4% for LDA and 2% for HSE06.", "The free path is searched twice, the second time harder, and the lower sound one is kept. ", "Our DFT code warns that the Berry phases' mesh is coarse, but 2×2×4 k-points changed 7 polarisations by 0.2% at most.", "Another quasi-random arrangement of the dopants changed 12 uniform barriers by 4% on average, and 19 meV per formula unit at most."], "starting_state": {"r²SCAN+rVV10": {"a_A": 3.339, "c_A": 5.092, "c_over_a": 1.525, "mean_u": 0.395, "least_and_most_buckling_of_a_column_A": [0.17, 0.72], "volume_per_cation_site_A3": 24.58, "by_element": {"Al": {"coordination": 3.9, "bond_A": 1.918, "bader_charge_e": 2.48}, "Ca": {"coordination": 4.1, "bond_A": 2.292, "bader_charge_e": 1.44}, "Zr": {"coordination": 4.0, "bond_A": 2.074, "bader_charge_e": 2.27}, "N": {"coordination": 3.5, "bond_A": 1.956, "bader_charge_e": -2.27}}, "mean_stress_in_the_plane_GPa": 2.7}, "gap_eV": {"r²SCAN+rVV10": 1.87, "HSE06": 2.63}}, "uniform_reversal": {"by the layered hexagonal structure": {"motion": "Each buckled layer flattens, and buckles the other way.", "barrier_meV_per_formula_unit": {"r²SCAN+rVV10": 250.2, "r²SCAN": 258.9, "PBEsol": 209.9, "LDA": 206.3, "HSE06": 248.9}, "polarisation_uC_per_cm2": {"r²SCAN+rVV10": 105.3, "r²SCAN": 105.6, "PBEsol": 103.8, "LDA": 104.3}, "steepest_slope_as_a_field_there_and_back_MV_per_cm": {"r²SCAN+rVV10": [23.7, 23.9], "r²SCAN": [24.2, 24.3], "PBEsol": [20.5, 20.7], "LDA": [21.0, 21.0]}, "reversed_state's_energy_meV_per_formula_unit": {"r²SCAN+rVV10": -17.2, "r²SCAN": -15.6, "PBEsol": -16.0, "LDA": -18.1}, "r²SCAN+rVV10": {"anions'_mean_travel_against_the_cations_A": 1.056, "effective_charge_of_an_anion_over_that_travel_e": -3.06, "images": {"charge_switched_uC_per_cm2": [0.0, 5.5, 14.8, 29.9, 51.2, 76.2, 102.5, 133.6, 160.8, 182.3, 196.6, 205.5, 210.6], "energy_meV_per_formula_unit": [0.0, 8.8, 39.0, 93.7, 165.3, 226.6, 250.0, 218.4, 147.1, 75.0, 22.5, -8.0, -17.2], "largest_force_left_eV_per_A": 0.03}}, "top": {"r²SCAN+rVV10": {"a_A": 3.339, "c_A": 4.626, "c_over_a": 1.386, "mean_u": 0.4965, "least_and_most_buckling_of_a_column_A": [-0.01, 0.06], "volume_per_cation_site_A3": 22.33, "by_element": {"Al": {"coordination": 3.5, "bond_A": 1.878, "bader_charge_e": 2.5}, "Ca": {"coordination": 4.6, "bond_A": 2.224, "bader_charge_e": 1.38}, "Zr": {"coordination": 4.2, "bond_A": 2.071, "bader_charge_e": 2.28}, "N": {"coordination": 3.3, "bond_A": 1.926, "bader_charge_e": -2.28}}, "mean_stress_in_the_plane_GPa": -16.8}, "gap_eV": {"r²SCAN+rVV10": 0.97, "HSE06": 1.64}}}}, "lowest_free_path_found": {"search": "PET-MAD relaxed 10 paths, towards 1 reversed state. The one that was kept, by its r²SCAN+rVV10 top, began as the route by the layered hexagonal structure, taken by single columns. It has 17 high summits in PET-MAD, of which r²SCAN+rVV10 refined 1.", "barrier_meV_per_formula_unit": {"r²SCAN+rVV10": 41.4, "r²SCAN": 40.2, "PBEsol": 39.2, "LDA": 39.2, "HSE06": 40.1}, "PET-MAD": {"deepest_well_on_the_way_under_both_polar_states_meV_per_formula_unit": 4}, "r²SCAN+rVV10": {"barrier_eV_per_cell": 1.99, "barrier_over_the_lowest_uniform_one": 0.17, "columns_at_the_top": {"under a fifth of the way": 10, "on their way": 3, "over four fifths of the way": 11}}, "top": {"r²SCAN+rVV10": {"a_A": 3.339, "c_A": 5.103, "c_over_a": 1.529, "mean_u": 0.5007, "least_and_most_buckling_of_a_column_A": [-0.68, 0.68], "volume_per_cation_site_A3": 24.63, "by_element": {"Al": {"coordination": 3.9, "bond_A": 1.913, "bader_charge_e": 2.48}, "Ca": {"coordination": 4.2, "bond_A": 2.306, "bader_charge_e": 1.44}, "Zr": {"coordination": 4.0, "bond_A": 2.078, "bader_charge_e": 2.29}, "N": {"coordination": 3.4, "bond_A": 1.949, "bader_charge_e": -2.28}}, "mean_stress_in_the_plane_GPa": 1.7}, "gap_eV": {"r²SCAN+rVV10": 2.35, "HSE06": 3.08}}}, "changes": {"from": "AlN with Ca on 16.7% of the cation sites and Zr on 16.7% of the cation sites, as a (0001) film at 0% biaxial strain", "the barrier to uniform reversal by the layered hexagonal structure, in meV per formula unit": {"r²SCAN+rVV10": -57.0, "r²SCAN": -55.7, "PBEsol": -56.0, "LDA": -57.9, "HSE06": -56.2, "methods_agree_on_the_sign": "yes"}, "the barrier on the lowest free path found, in meV per formula unit": {"r²SCAN+rVV10": 8.5, "r²SCAN": 12.2, "PBEsol": 4.9, "LDA": 1.1, "HSE06": 14.5, "methods_agree_on_the_sign": "too close to tell"}, "the polarisation that reverses by the layered hexagonal structure, in μC/cm²": {"r²SCAN+rVV10": -5.8, "r²SCAN": -5.6, "PBEsol": -6.1, "LDA": -6.5, "methods_agree_on_the_sign": "yes"}}, "r²SCAN+rVV10_structure_at_the_top_by_the_layered_hexagonal_structure": {"cell_A": [[10.016, 0.0, 0.0], [0.0, 11.565, 0.0], [0.0, 0.0, 9.252]], "fractional_positions": {"Al": "0.0057 0.0236 0.9751; 0.1603 0.2531 0.9798; 0.9973 0.1605 0.2450; 0.9930 0.0054 0.4722; 0.1567 0.2521 0.4688; 0.9947 0.1710 0.7029; 0.1512 0.4171 0.7109; 0.9896 0.6800 0.2276; 0.1662 0.9322 0.2287; 0.9863 0.5029 0.4746; 0.9841 0.6695 0.7164; 0.1603 0.9229 0.7213; 0.3301 0.1657 0.2351; 0.5029 0.4033 0.2384; 0.5036 0.2461 0.4867; 0.3340 0.4974 0.9702; 0.5092 0.7294 0.9486; 0.5115 0.9171 0.2352; 0.5202 0.7454 0.4996; 0.5170 0.9052 0.7208; 0.8386 0.2454 0.9617; 0.6652 0.1600 0.2440; 0.6779 0.9943 0.4796; 0.8281 0.2434 0.4856; 0.6708 0.1587 0.7137; 0.8383 0.4086 0.7139; 0.6650 0.4890 0.9527; 0.8388 0.9288 0.2165; 0.6749 0.4971 0.4966; 0.8264 0.7594 0.4863; 0.6852 0.6618 0.7247; 0.8450 0.9271 0.7280", "Ca": "0.1611 0.4141 0.2250; 0.3516 0.9945 0.9749; 0.3499 0.0017 0.4786; 0.3135 0.1560 0.7208; 0.5024 0.4158 0.7214; 0.3302 0.6822 0.7243; 0.6666 0.0044 0.9730; 0.8152 0.7679 0.9649", "Zr": "0.9959 0.4997 0.9647; 0.1601 0.7641 0.9695; 0.1542 0.7578 0.4761; 0.4999 0.2514 0.9712; 0.3425 0.6710 0.2207; 0.3313 0.4917 0.4816; 0.8266 0.4035 0.2305; 0.6746 0.6615 0.2240", "N": "0.9987 0.0039 0.2325; 0.1584 0.2291 0.2368; 0.9919 0.1675 0.4746; 0.1415 0.4195 0.4727; 0.0095 0.0122 0.7116; 0.1360 0.2646 0.7087; 0.0008 0.1809 0.9707; 0.1744 0.4160 0.9659; 0.9755 0.5229 0.2162; 0.1544 0.7588 0.2227; 0.9797 0.6624 0.4714; 0.1480 0.9244 0.4570; 0.9911 0.5049 0.7220; 0.1296 0.7649 0.7184; 0.9978 0.6687 0.9693; 0.1494 0.9312 0.9895; 0.3432 0.9972 0.2291; 0.5029 0.2436 0.2272; 0.3309 0.1978 0.4623; 0.5186 0.4096 0.4710; 0.3379 0.9524 0.7229; 0.5137 0.2309 0.7281; 0.3172 0.1819 0.9899; 0.4974 0.4269 0.9789; 0.3564 0.4985 0.2327; 0.5115 0.7569 0.2313; 0.3445 0.6755 0.4668; 0.5336 0.8987 0.4736; 0.3072 0.4959 0.7063; 0.5334 0.7434 0.7153; 0.3387 0.6588 0.9804; 0.5169 0.8771 0.9784; 0.6729 0.9998 0.2393; 0.8324 0.2305 0.2358; 0.6654 0.1621 0.4712; 0.8334 0.4103 0.4742; 0.6743 0.9990 0.7099; 0.8291 0.2475 0.7088; 0.6802 0.1858 0.9826; 0.8225 0.4052 0.9686; 0.6563 0.4845 0.2284; 0.8390 0.7684 0.2319; 0.6760 0.6570 0.4682; 0.8414 0.9189 0.4864; 0.6952 0.5048 0.7173; 0.8317 0.7563 0.7086; 0.6554 0.6406 0.9774; 0.8615 0.9421 0.9548"}}, "run_times": ["one route's r²SCAN+rVV10 relaxations and elastic bands in our DFT code, with starts and steps from PET-MAD (96 atoms): 918 s on 8 vCPUs (AMD EPYC 9755).", "a search for paths with PET-MAD, and its r²SCAN+rVV10 saddles in our DFT code, 2 runs (96 atoms): 3,664 to 5,693 s each on 16 vCPUs (AMD EPYC 9755, Intel Xeon 6975P-C).", "r²SCAN+rVV10 single points in our DFT code, with a search for lower electronic states and Bader charges (96 atoms): 872 s on 8 vCPUs (AMD EPYC 9755).", "the phases, bands and saddle relaxed again in r²SCAN, in our DFT code, with steps from PET-MAD (96 atoms): 604 s on 8 vCPUs (AMD EPYC 9755).", "r²SCAN single points in our DFT code, with a search for lower electronic states (96 atoms): 278 s on 8 vCPUs (AMD EPYC 9755).", "the phases, bands and saddle relaxed again in PBEsol, in our DFT code, with steps from PET-MAD (96 atoms): 377 s on 8 vCPUs (AMD EPYC 9755).", "PBEsol single points in our DFT code, with a search for lower electronic states (96 atoms): 221 s on 8 vCPUs (AMD EPYC 9755).", "the phases, bands and saddle relaxed again in LDA, in our DFT code, with steps from PET-MAD (96 atoms): 625 s on 8 vCPUs (AMD EPYC 9755).", "LDA single points in our DFT code, with a search for lower electronic states (96 atoms): 307 s on 8 vCPUs (AMD EPYC 9755).", "HSE06 single points in our DFT code, with a search for lower electronic states (96 atoms): 55 s on one H100.", "r²SCAN+rVV10 single points in our DFT code, with a search for lower electronic states and Berry phases (96 atoms): 598 s on 8 vCPUs (AMD EPYC 9755).", "r²SCAN single points in our DFT code, with a search for lower electronic states and Berry phases (96 atoms): 425 s on 8 vCPUs (AMD EPYC 9755).", "PBEsol single points in our DFT code, with a search for lower electronic states and Berry phases (96 atoms): 147 s on 8 vCPUs (AMD EPYC 9755).", "LDA single points in our DFT code, with a search for lower electronic states and Berry phases (96 atoms): 132 s on 8 vCPUs (AMD EPYC 9755)."]}